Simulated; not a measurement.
{"formula": "CsK2AsF6", "space_group": "P2_1/c", "property": "band gap", "method": {"name": "HSE06, without phonons or spin–orbit coupling, but for the values that name the coupling", "program": "dft"}, "notes": ["Coordinates of k are in the reciprocal axes of the conventional cell."], "values": {"band_gap_eV": 5.79, "gap_type": "direct", "valence_top_at": "zone-boundary point k = (0, 0.5, 0.5)", "conduction_bottom_at": "zone-boundary point k = (0, 0.5, 0.5)", "least_direct_gap_eV": 5.79, "band_gap_with_spin_orbit_eV": 5.77}, "structure": {"cell": {"a": 6.305, "b": 6.9, "c": 10.841, "beta": 124.09}, "sites": [["Cs", "2a", 0, 0, 0], ["K", "4e", 0.2173, 0.0294, 0.7255], ["As", "2d", 0.5, 0, 0.5], ["F", "4e", 0.202, 0.1475, 0.4814], ["F", "4e", 0.2376, 0.7201, 0.8768], ["F", "4e", 0.4333, 0.1274, 0.3085]], "relaxed_in": "r²SCAN", "starting_structure": "a calculated one from the Alexandria database"}, "ground_state": {"method": "r²SCAN", "program": "dft", "energy_above_hull_meV_per_atom": 96, "band_gap_eV": 4.86, "magnetic_order": "none"}, "notes_on_the_results": {"notes": ["The gap with spin–orbit coupling is HSE06's, less the 0.02 eV that the coupling takes from the gap in r²SCAN on this structure."], "on_the_method": {"known_error": "In our tests on ten ionic halides to which it gave 4 to 6 eV, HSE06 was 1.1 to 2.6 eV narrower than the measured band gap."}}, "run_times": {"this_property": ["HSE06 single point with band energies (20 atoms, 18 k-points, bands at 7 k-points): 22 s on 16 vCPUs (Intel Xeon).", "r²SCAN+SOC single point with band energies (20 atoms, 24 k-points, with a search for the band edges over many further k-points): 26 s on 16 vCPUs (Intel Xeon).", "Together these used 13 vCPU-minutes.", "Of these, the runs added for a study of the band edges with spin–orbit coupling (methods run: r²SCAN+SOC) used 6.9 vCPU-minutes.", "A calculation may also rest on runs that weren't added for it."]}}